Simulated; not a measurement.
{"formula": "La2Au3InGe4", "space_group": "P-4m2", "property": "orbital make-up of the electronic states", "method": {"name": "r²SCAN, with Löwdin's projections of the states", "program": "our DFT code", "known_error": "In our tests on 61 crystals, our DFT code and VASP agreed within 0.05 eV on a centre and 1 point on a share nine times in ten, but another choice of orbitals often changes a share by 10 to 60% of itself, and typically moves a centre by 0.1 eV, or by 0.3 for an early metal's d and 0.7 for a metal's p."}, "notes": ["Our DFT code projects the states on free atoms' orbitals, made orthogonal by Löwdin's method, and our own script averages over energy, so counts and shares are approximate.", "A shell's centre is the mean energy of the middle 80% of its filled states, over all its element's atoms, and its marks are the means around their 10% and 90% points. Its count includes its share of the bonds, so a formally empty shell has one too.", "Energies are from the Fermi level, and states are counted down to −12 eV, or −17 for La 5d, In 5s, In 5p, Ge 4s and Ge 4p. A shell may have gaps between its marks, so its centre is a mean and needn't be a level. Weight in a distant band can pull a mark far out, and the centre too.", "Densities of states are of both spins, and are converged to about 5%, except beside narrow peaks and in dips. Those at the Fermi level are averaged over about 0.1 eV, so beside a steep edge they take in its tail.", "The rest of the states lies in shells that aren't named, such as most elements' outer s, or in no orbital, as between the atoms. Most metals' empty p shells aren't projected on, so their neighbours' counts and shares take in part of that weight.", "The d shell of La is wide enough to take in part of the neighbours' states, so its weight in the filled states and at the Fermi level can be too high.", "The f shell of La is empty in the free atom, so its count is mixed in from other states, and its weight in the filled states and at the Fermi level depends much on the projection.", "These states are calculated without spin–orbit coupling, which would split Au 5d and In 5p."], "values": {"filled_shells": {"La 5d": {"electrons_per_atom": 2.1, "centre_eV": -3.01, "lower_mark_eV": -8.4, "upper_mark_eV": -0.7}, "La 4f": {"electrons_per_atom": 0.2, "centre_eV": -1.77, "lower_mark_eV": -5.7, "upper_mark_eV": -0.2}, "Au 5d": {"electrons_per_atom": 9.5, "centre_eV": -5.64, "lower_mark_eV": -6.9, "upper_mark_eV": -3.8}, "In 5s": {"electrons_per_atom": 1.1, "centre_eV": -6.6, "lower_mark_eV": -10.8, "upper_mark_eV": -2.0}, "In 5p": {"electrons_per_atom": 2.0, "centre_eV": -4.8, "lower_mark_eV": -10.1, "upper_mark_eV": -1.4}, "Ge 4s": {"electrons_per_atom": 1.5, "centre_eV": -8.96, "lower_mark_eV": -11.2, "upper_mark_eV": -2.8}, "Ge 4p": {"electrons_per_atom": 2.9, "centre_eV": -3.73, "lower_mark_eV": -7.2, "upper_mark_eV": -1.0}}, "states_at_the_fermi_level_per_eV_per_atom": 0.3, "mean_states_per_eV_per_atom_in_ranges_from_the_fermi_level": {"−1.5 to 0 eV": 0.33, "−0.3 to 0 eV": 0.27, "0 to 0.3 eV": 0.33, "0 to 1.5 eV": 0.98}, "shares_at_the_fermi_level_percent": {"Ge 4p": 40, "La 5d": 20, "Au 5d": 10, "La 4f": 9, "Ge 4s": 7, "In 5p": 3, "In 5s": 3, "the rest": 8}, "states_at_the_fermi_level_per_eV_per_atom_of_its_element": {"La 5d": 0.3, "La 4f": 0.14, "Au 5d": 0.099, "In 5s": 0.079, "In 5p": 0.093, "Ge 4s": 0.05, "Ge 4p": 0.3}}, "structure": {"cell": {"a": 4.541, "c": 10.577}, "sites": [["La", "2g", 0, 0.5, 0.2614], ["Au", "1a", 0, 0, 0], ["Au", "2g", 0, 0.5, 0.6213], ["In", "1b", 0.5, 0.5, 0], ["Ge", "1c", 0.5, 0.5, 0.5], ["Ge", "1d", 0, 0, 0.5], ["Ge", "2g", 0, 0.5, 0.857]], "relaxed_in": "r²SCAN", "starting_structure": "a calculated one from the Alexandria database"}, "ground_state": {"method": "r²SCAN", "program": "our DFT code", "energy_above_hull_meV_per_atom": 71, "magnetic_order": "none"}, "notes_on_the_results": {"notes": ["Within 1.5 eV of the Fermi level the density of states, per eV and atom and averaged over about 0.1 eV, is highest (5.76) at the upper end of that range. Within 1.5 eV of the Fermi level it is lowest (0.22) at −0.40 eV."]}, "run_times": {"this_property": ["Our DFT code, r²SCAN single point with density of states (10 atoms, 256 k-points, 1,575-point k-mesh for the density of states): 37 s on 16 vCPUs (AMD EPYC)."]}}